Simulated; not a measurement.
{"formula": "Ca3Ge2P4", "space_group": "P2_1/c", "property": "point defect", "of": {"defect": "P vacancy", "site": ["P", "4e", 0.0049, 0.5592, 0.7502]}, "method": {"name": "HSE06 supercell at one k-point, with the atoms held where r²SCAN left them after a search in PBEsol, and corrected for its size", "program": "VASP 6.6.1, with our DFT code for the band gap and the permittivities, and pydefect 0.10.1 for the correction"}, "notes": ["A shallow level's depth isn't the hybrid's own, since the model takes its mass and permittivity from the study in r²SCAN."], "caution": "Some of these results are doubtful; see the notes after them.", "structure": {"cell": {"a": 7.127, "b": 17.474, "c": 7.056, "beta": 111.73}, "sites": [["Ca", "4e", 0.2157, 0.1831, 0.0117], ["Ca", "4e", 0.2571, 0.0607, 0.5115], ["Ca", "4e", 0.2622, 0.5596, 0.5043], ["Ge", "4e", 0.2092, 0.6259, 0.0303], ["Ge", "4e", 0.3187, 0.742, 0.9158], ["P", "4e", 0.0049, 0.5592, 0.7502], ["P", "4e", 0.0367, 0.6852, 0.224], ["P", "4e", 0.4905, 0.1974, 0.7731], ["P", "4e", 0.4998, 0.5661, 0.2448]], "relaxed_in": "r²SCAN", "starting_structure": "a measured one from the Crystallography Open Database"}, "values": {"host_band_gap_eV": 1.38, "stable_charges": [1, 0], "further_charges_may_be_stable": true, "transition_levels": [{"charges": "+1/0", "above_valence_band_eV": 1.34, "below_conduction_band_eV": 0.04, "kind": "shallow donor"}]}, "ground_state": {"method": "r²SCAN", "program": "our DFT code", "energy_above_hull_meV_per_atom": 0, "magnetic_order": "none"}, "notes_on_the_results": {"notes": ["Charges from +3 to −1 were calculated, in a supercell of 108 atoms whose images lie 11.7 Å apart. There, at one mean-value k-point, away from Γ, VASP relaxed nine defect structures with PBEsol, and then, with r²SCAN, the best at each charge that the defect held. A relaxation stops, often at its first step in the second functional, once it is predicted to gain under 4 meV more in the first or 8 meV in the second, and that gain is counted. One that runs out of steps may have up to 50 meV left. The size correction (after Kumagai and Oba) uses a static permittivity of 15.0 to 16.5 by axis. Of three sites it is on the one that is lowest at a charge of +1, by 0.42 and 0.54 eV in PBEsol. Its other charges were started only there, and on another site its levels may differ. Of the four sites that P has, only three were calculated.", "VASP then ran HSE06 on two of the defect's structures and on the perfect cell, with the atoms held. Those are the states that were stable in r²SCAN or might become so, and the hybrid hasn't tested any other charge. The valence-band top is the perfect cell's highest level, moved by r²SCAN's step from its k-point to the true top, and the gap of 1.4 eV is HSE06's by our DFT code.", "As the Fermi level rises through the gap, the defect's charge seems to go from +1 to 0. (+1/0) is shallow: no deeper state of its electron was found, and a hydrogen-like model with a calculated band mass of 0.71 free-electron masses binds it by roughly 0.039 eV. No negative state was found to be stable in the gap.", "Counting from the valence-band top, the study from r²SCAN's energies, in the same gap, has (+1/0) shallow, about 0.039 eV from the conduction-band bottom by a hydrogen-like model.", "At a charge of +1, its nearest Ge (at first 2.29 Å away) moves about 0.3 Å inwards.", "The study in r²SCAN has these doubts, which the hybrid hasn't tested. A separate search, for the crystal's doping limits, found this defect lower, with a formation energy at the valence-band top of 1.82 eV at a charge of −1, though perhaps on another site. So a stable charge or a level may be missing or wrong here.", "The remaining notes are on the crystal's structure and ground state.", "At its size, the gap in r²SCAN is typically 20 to 40% too narrow, by our tests, and can be under half the real one."], "on_the_method": {"known_error": "This sort of defect wasn't checked systematically, but donors' levels deeper than 0.1 eV were 0.3 eV from measured ones on average, and anion vacancies' 0.5 eV."}}, "run_times": {"this_property": ["Our DFT code, r²SCAN single point (36 atoms, 12 k-points): 24 s on 4 vCPUs (AMD EPYC).", "Our DFT code, HSE06 single point (36 atoms, 12 k-points): 3.9 min on 32 vCPUs (AMD EPYC).", "Our DFT code, r²SCAN single point with band energies (36 atoms, 24 k-points, bands at 4 k-points): 21 s on 16 vCPUs (AMD EPYC).", "Our DFT code, r²SCAN DFPT Γ-point phonons, permittivity and Born charges with their ground state (36 atoms, 30 k-points, further k-points of its own for the field's response): 10 min on 16 vCPUs (AMD EPYC).", "pydefect, finite-size charge corrections, 9 runs: 2 to 3 s each on 4 vCPUs, summing to 22 s.", "Its runs, timed or not, include those on the perfect crystal, and the semilocal search for the defect's structures."]}}